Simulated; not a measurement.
{"formula": "MgHgZn2Se4", "space_group": "I-42m", "property": "point defect", "of": {"defect": "Mg vacancy"}, "method": {"name": "DD-RSH-CAM supercell at one k-point, with the atoms held where r²SCAN+rVV10 left them after a search in PBEsol, and corrected for its size", "program": "VASP 6.6.1, with our DFT code for the band gap and the permittivities, and pydefect 0.10.1 for the correction"}, "notes": ["Charges from +4 to −2 were calculated, in a supercell of 48 atoms whose images lie 10.9 Å apart. There, at one mean-value k-point, away from Γ, VASP relaxed 35 defect structures with PBEsol, and then, with r²SCAN+rVV10, the best at each charge that the defect held. A relaxation stops, often at its first step in the second functional, once it is predicted to gain under 4 meV more in the first or 8 meV in the second, and that gain is counted. One that runs out of steps may have up to 50 meV left. The size correction (after Kumagai and Oba) uses a static permittivity of 10.7 to 10.8 by axis.", "At a charge of 0 or above, the vacancy's holes can bond the anions around it in many ways. So further starting structures brought those anions together, or moved one towards the empty site. The most promising new structures, if any, were also relaxed in r²SCAN+rVV10, and count where it finds them clearly lower. A still lower one isn't ruled out.", "The remaining notes are on the crystal's structure and ground state.", "The gap in r²SCAN+rVV10 is typically 20 to 30% too narrow, by our tests.", "With spin–orbit coupling a gap in r²SCAN+rVV10 is usually too narrow, so it needn't be nearer the real one than the gap without."], "caution": "Some of these results are doubtful; see the notes after them.", "values": {"host_band_gap_eV": 2.52, "stable_charges": [2, 0, -2], "further_charges_may_be_stable": true, "transition_levels": [{"charges": "+2/0", "above_valence_band_eV": 0.7, "below_conduction_band_eV": 1.83}, {"charges": "0/-2", "above_valence_band_eV": 1.25, "below_conduction_band_eV": 1.28}]}, "structure": {"cell": {"a": 5.789, "c": 11.845}, "sites": [["Mg", "2a", 0, 0, 0], ["Hg", "2b", 0, 0, 0.5], ["Zn", "4d", 0, 0.5, 0.25], ["Se", "8i", 0.2421, 0.2421, 0.1352]], "relaxed_in": "r²SCAN+rVV10", "starting_structure": "a calculated one from the Alexandria database"}, "ground_state": {"method": "r²SCAN+rVV10", "program": "our DFT code", "energy_above_hull_meV_per_atom": 29, "magnetic_order": "none"}, "notes_on_the_results": {"notes": ["VASP then ran DD-RSH-CAM on five of the defect's structures and on the perfect cell, with the atoms held. Those are the states that were stable in r²SCAN or might become so, and the hybrid hasn't tested any other charge. The valence-band top is the perfect cell's highest level, moved by r²SCAN's step from its k-point to the true top, and the gap of 2.5 eV is DD-RSH-CAM's by our DFT code. These values leave out spin–orbit coupling, which narrows the ground state's gap by 0.11 eV. DD-RSH-CAM's share of exact exchange falls from 100% at short range to 15% at long range, which is the inverse of the crystal's electronic permittivity, and is half way between at 0.4 Å.", "As the Fermi level rises through the gap, the defect's charge goes from +2 to 0, then −2. (+2/0) lies 0.70 eV above the valence-band top and 1.83 eV below the conduction-band bottom. It takes more than one electron at once, and there the charge +1 lies at most 0.70 eV higher (which is what a free hole adds to the charge of 0), so the size of any negative U isn't known. (0/−2) lies 1.25 eV above the valence-band top and 1.28 eV below the conduction-band bottom. It takes more than one electron at once (negative U), and there the charge −1 lies 0.20 eV higher.", "Counting from the valence-band top, the study from r²SCAN+rVV10's energies, in HSE06's gap of 2.0 eV, has (+2/0) at 0.30 eV; (0/−1) at 0.80 eV; (−1/−2) at 0.84 eV. That puts (+2/0) 1.68 eV, (0/−1) 1.17 eV and (−1/−2) 1.13 eV below HSE06's conduction-band bottom. That study's energy at a charge of −1 isn't plain r²SCAN's, whose self-interaction tends to spread a carrier. The trapped hole's energy is taken from its orbital, as calculated in the same structure without that carrier.", "At a charge of −2, its 4 nearest Se (at first 2.55 Å away) move about 0.2 Å inwards. At a charge of 0, its 4 nearest Se (at first 2.55 Å away) move by 0.2 to 0.5 Å inwards, and two Se have formed a bond of 2.45 Å. At a charge of +2, its 4 nearest Se (at first 2.55 Å away) move about 0.5 Å inwards, and 4 atoms have between them formed 2 Se–Se bonds of 2.45 Å.", "At a charge of +2, DD-RSH-CAM leaves a force of 0.7 eV/Å, net of any in the perfect cell, on an atom, so that state might gain up to some tenths of an eV by relaxing. With self-interaction taken out, the study in r²SCAN traps a hole 0.84 eV from the valence-band top, at a charge of −1. Methods can differ by half an eV or more on such a carrier, even on one structure."], "on_the_method": {"known_error": "This sort of defect wasn't checked systematically, but donors' levels deeper than 0.1 eV were 0.4 eV from measured ones on average, and anion vacancies' 0.2 eV."}}, "run_times": {"this_property": ["Our DFT code, r²SCAN DFPT permittivity and Born charges with their ground state (8 atoms, 147 k-points, further k-points of its own for the field's response): 34 s on 16 vCPUs (AMD EPYC).", "Our DFT code, RPA@r²SCAN dielectric matrix at one q-point with its ground state (8 atoms, 4 k-points, 828 empty bands, 150 eV screening cutoff): 21 s on 16 vCPUs (AMD EPYC).", "Our DFT code, DD-RSH-CAM single point (8 atoms, 75 k-points): 36 s on 16 vCPUs (AMD EPYC).", "Our DFT code, r²SCAN single point, 2 runs (8 atoms): 5 s (75 k-points) and 17 s (200 k-points) on 4 vCPUs (AMD EPYC).", "Our DFT code, r²SCAN single point with band energies, 2 runs (8 atoms, 75 k-points): 11 s (bands at 3 k-points) and 13 s (bands at 49 k-points) on 4 vCPUs (AMD EPYC).", "Our DFT code, HSE06 single point (8 atoms, 75 k-points): 39 s on 16 vCPUs (AMD EPYC).", "Our DFT code, r²SCAN single point with band energies (8 atoms, 5×5×5 k-mesh, bands at 4 k-points): 11 s on 4 vCPUs (AMD EPYC).", "Our DFT code, r²SCAN DFPT Γ-point phonons, permittivity and Born charges with their ground state (8 atoms, 147 k-points, further k-points of its own for the field's response): 54 s on 16 vCPUs (AMD EPYC).", "pydefect, finite-size charge corrections, 41 runs: 2 to 5 s each on 4 vCPUs (AMD EPYC), summing to 2.3 min.", "Its runs, timed or not, include those on the perfect crystal, and the semilocal search for the defect's structures."]}}